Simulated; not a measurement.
{"formula": "Ba2MnS3", "space_group": "Pnma", "property": "a calculation that gave no result", "of": {"calculation": "magnetocrystalline anisotropy", "settings": {"functional": "r2SCAN", "self-consistent": false}}, "method": {"name": "magnetocrystalline anisotropy, for the crystal as relaxed in r²SCAN+rVV10", "program": "dft"}, "notes": ["The remaining notes are on the crystal's structure and ground state.", "Without a U, the gap in r²SCAN+rVV10 of a compound with moments on an open d shell can be several times too narrow.", "r²SCAN+rVV10 can choose the wrong magnetic order, or give one to a crystal that really has none."], "structure": {"cell": {"a": 8.795, "b": 4.296, "c": 17.054}, "sites": [["Ba", "4c", 0.0817, 0.25, 0.2131], ["Ba", "4c", 0.2414, 0.25, 0.9556], ["Mn", "4c", 0.1267, 0.25, 0.6326], ["S", "4c", -0.0054, 0.25, 0.399], ["S", "4c", 0.1805, 0.25, 0.7708], ["S", "4c", 0.3718, 0.25, 0.5722]], "relaxed_in": "r²SCAN+rVV10", "starting_structure": "a measured one from the Crystallography Open Database"}, "ground_state": {"method": "r²SCAN+rVV10", "program": "dft", "energy_above_hull_meV_per_atom": 0, "magnetic_order": "antiferromagnetic"}, "notes_on_the_results": {"notes": ["The anisotropy is not settled, since the spins' response to spin–orbit coupling comes out unstable. An unstable response may be the method's fault, or the calculated collinear order may be no minimum."]}, "run_times": {"this_calculation": ["r²SCAN single point with force-theorem magnetic anisotropy, stopped by an error, 3 runs (48 atoms, 8 k-points, spin-polarised): 3.4 to 16 min each on 16 vCPUs, summing to 23 min."]}}